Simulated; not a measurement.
{"formula": "Ir3Cu2", "space_group": "R-3m", "property": "magnetic moments under pressure", "method": {"name": "r²SCAN, from cells of slightly less and more volume with the shape and atoms relaxed, at 0 K", "program": "dft", "known_error": "In our tests of r²SCAN on three strongly magnetic metals, the net moment's fall with pressure was within 12% of the measured one in two of them, but three times too small in YFe₂, and in 29 crystals whose d ln m/d ln V was 1 or more, another meta-GGA found no magnetic order in half, and typically differed by a factor of two in the rest."}, "notes": ["The values leave out spin–orbit coupling.", "The remaining notes are on the crystal's structure and ground state.", "The magnetic orders were compared without spin–orbit coupling, which is strong on Ir, and can change which is lowest."], "caution": "The crystal's structure or ground state is in some doubt; see the notes after the results.", "values": {"log_moment_slope_with_log_volume": 3.68, "hydrostatic_bulk_modulus_GPa": 274}, "structure": {"cell": {"a": 2.686, "c": 32.04}, "sites": [["Ir", "3a", 0, 0, 0], ["Ir", "6c", 0, 0, 0.2007], ["Cu", "6c", 0, 0, 0.3993]], "relaxed_in": "r²SCAN", "starting_structure": "a calculated one from the Alexandria database"}, "ground_state": {"method": "r²SCAN", "program": "dft", "energy_above_hull_meV_per_atom": 73, "magnetic_order": "antiferromagnetic", "kind_of_order_is_decided_in_this_method": false}, "notes_on_the_results": {"notes": ["With 2% less and more volume (steps of 0.02 in ln V), and the shape and atoms relaxed, in the same magnetic order, the pressure changes by +5.77 and −5.20 GPa, which is a bulk modulus of 274 GPa. Each 1% of volume changes a by 0.29% and c by 0.41%.", "The integral of the spin density's size, which is 0.09 μB per atom, changes by −7.47% when squeezed and by +7.24% when stretched, so d ln m/d ln V is 3.68.", "The remaining notes are on the crystal's structure and ground state.", "The magnetic order is undecided, since the lowest states are too close to rank with confidence. DFT often gives a metal weak moments that the real one lacks, so this one's may not be real."]}, "run_times": {"this_property": ["r²SCAN relaxation in a fixed cell, 5 runs (10 atoms, 784 k-points, spin-polarised): from 13 s (1 step) to 27 s (3 steps) on 16 vCPUs, summing to 1.8 min."]}}